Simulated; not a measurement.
{"formula": "LiSr2Al(CN2)4", "space_group": "C2/c", "property": "band gap", "method": {"name": "HSE06, without phonons or spin–orbit coupling, but for the values that name the coupling", "program": "dft"}, "notes": ["Whether the gap is direct is left open, since the calculated cell is nearly 2 copies of a smaller one, whose bands it folds together."], "values": {"band_gap_eV": 4.84, "gap_type": null, "least_direct_gap_eV": null, "band_gap_with_spin_orbit_eV": 4.84}, "structure": {"cell": {"a": 7.242, "b": 19.869, "c": 7.246, "beta": 119.51}, "sites": [["Li", "4e", 0, 0.1315, 0.25], ["Sr", "4e", 0, 0.6262, 0.25], ["Sr", "4e", 0, 0.8745, 0.25], ["Al", "4e", 0, 0.3669, 0.25], ["C", "8f", 0.1253, 0.2511, 0.1241], ["C", "8f", 0.233, 0.4774, 0.4813], ["N", "8f", 0.1203, 0.3136, 0.1287], ["N", "8f", 0.134, 0.1907, 0.1157], ["N", "8f", 0.219, 0.4145, 0.4678], ["N", "8f", 0.2514, 0.4626, -0.0009]], "relaxed_in": "r²SCAN", "starting_structure": "a calculated one from the Materials Cloud three-dimensional crystals database, as copied in the data set Massive Atomic Diversity"}, "ground_state": {"method": "r²SCAN", "program": "dft", "energy_above_hull_meV_per_atom": 7, "band_gap_eV": 4.0, "magnetic_order": "none"}, "notes_on_the_results": {"notes": ["Spin–orbit coupling doesn't change the gap in r²SCAN on this structure, and so is taken not to change HSE06's."], "on_the_method": {"known_error": "In our tests on crystals other than halides to which it gave 4 to 6 eV, HSE06 missed 14 measured band gaps by 0.4 eV on average, nearly always too narrow, and 28 edges of absorption by as much, either way."}}, "run_times": {"this_property": ["HSE06 single point with band energies (32 atoms, 12 k-points, bands at 5 k-points): 32 s on 16 vCPUs (AMD EPYC).", "r²SCAN+SOC single point with band energies (32 atoms, 24 k-points, with a search for the band edges over many further k-points): 40 s on 16 vCPUs (AMD EPYC).", "Together these used 19 vCPU-minutes.", "Of these, the runs added for a study of the band edges with spin–orbit coupling (methods run: r²SCAN+SOC) used 11 vCPU-minutes.", "A calculation may also rest on runs that weren't added for it."]}}